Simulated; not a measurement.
{"formula": "Sc3Ir5B2", "space_group": "P4/mbm", "property": "orbital make-up of the electronic states", "method": {"name": "r²SCAN, with Löwdin's projections of the states", "program": "our DFT code", "known_error": "In our tests on 61 crystals, our DFT code and VASP agreed within 0.05 eV on a centre and 1 point on a share nine times in ten, but another choice of orbitals often changes a share by 10 to 60% of itself, and typically moves a centre by 0.1 eV, or by 0.3 for an early metal's d and 0.7 for a metal's p."}, "notes": ["Our DFT code projects the states on free atoms' orbitals, made orthogonal by Löwdin's method, and our own script averages over energy, so counts and shares are approximate.", "A shell's centre is the mean energy of the middle 80% of its filled states, over all its element's atoms, and its marks are the means around their 10% and 90% points. Its count includes its share of the bonds, so a formally empty shell has one too.", "Energies are from the Fermi level, and states are counted down to −12 eV, or −17 for Sc 3d and B 2p. A shell may have gaps between its marks, so its centre is a mean and needn't be a level. Weight in a distant band can pull a mark far out, and the centre too.", "Densities of states are of both spins, and are converged to about 5%, except beside narrow peaks and in dips. Those at the Fermi level are averaged over about 0.1 eV, so beside a steep edge they take in its tail.", "The rest of the states lies in shells that aren't named, such as most elements' outer s, or in no orbital, as between the atoms. Most metals' empty p shells aren't projected on, so their neighbours' counts and shares take in part of that weight.", "The d shell of Sc is wide enough to take in part of the neighbours' states, so its weight in the filled states and at the Fermi level can be too high.", "These states are calculated without spin–orbit coupling, which would split Ir 5d."], "values": {"filled_shells": {"Sc 3d": {"electrons_per_atom": 1.9, "centre_eV": -2.77, "lower_mark_eV": -5.6, "upper_mark_eV": -0.7}, "Ir 5d": {"electrons_per_atom": 7.9, "centre_eV": -3.49, "lower_mark_eV": -6.2, "upper_mark_eV": -1.6}, "B 2p": {"electrons_per_atom": 2.6, "centre_eV": -5.32, "lower_mark_eV": -7.5, "upper_mark_eV": -1.5}}, "states_at_the_fermi_level_per_eV_per_atom": 0.14, "mean_states_per_eV_per_atom_in_ranges_from_the_fermi_level": {"−1.5 to 0 eV": 0.41, "−0.3 to 0 eV": 0.18, "0 to 0.3 eV": 0.11, "0 to 1.5 eV": 0.44}, "shares_at_the_fermi_level_percent": {"Ir 5d": 55, "Sc 3d": 18, "B 2p": 9, "the rest": 18}, "states_at_the_fermi_level_per_eV_per_atom_of_its_element": {"Sc 3d": 0.086, "Ir 5d": 0.15, "B 2p": 0.065}}, "structure": {"cell": {"a": 9.561, "c": 3.056}, "sites": [["Sc", "2a", 0, 0, 0], ["Sc", "4g", 0.1766, 0.6766, 0], ["Ir", "2c", 0, 0.5, 0.5], ["Ir", "8j", 0.0704, 0.2228, 0.5], ["B", "4g", 0.3776, 0.8776, 0]], "relaxed_in": "r²SCAN", "starting_structure": "a calculated one from the Materials Project"}, "ground_state": {"method": "r²SCAN", "program": "our DFT code", "energy_above_hull_meV_per_atom": 0, "magnetic_order": "none"}, "notes_on_the_results": {"notes": ["Within 1.5 eV of the Fermi level the density of states, per eV and atom and averaged over about 0.1 eV, is highest (1.15) at +1.45 eV. Within 1.5 eV of the Fermi level it is lowest (0.100) at +0.20 eV."]}, "run_times": {"this_property": ["Our DFT code, r²SCAN single point with density of states (20 atoms, 192 k-points, 1,029-point k-mesh for the density of states): 39 s on 16 vCPUs (AMD EPYC)."]}}